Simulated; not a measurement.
{"formula": "Cs2RbCoH6", "space_group": "Fm-3m", "property": "band gap", "method": {"name": "HSE06, without phonons or spin–orbit coupling, but for the values that name the coupling", "program": "dft", "known_error": "In our tests on eight compounds of Cr, Fe, Co or Ni without moments, HSE06's gap was always wider than the measured one, by 0.5 to 2.3 eV, about as much as it lay above plain r²SCAN's."}, "notes": ["If this gap lies between the filled and the empty d levels of Co, HSE06 may overstate it, since in pyrite it sets such levels over 1 eV farther apart than GW does (Zhang and Jiang, 2021, Front. Chem. 9, 747972)."], "structure": {"cell": {"a": 8.766}, "sites": [["Cs", "8c", 0.25, 0.25, 0.25], ["Rb", "4a", 0, 0, 0], ["Co", "4b", 0.5, 0.5, 0.5], ["H", "24e", 0.321, 0, 0]], "relaxed_in": "r²SCAN", "starting_structure": "a calculated one from the Alexandria database"}, "values": {"band_gap_eV": 4.23, "gap_type": "indirect", "valence_top_at": "Γ", "conduction_bottom_at": "X", "least_direct_gap_eV": 4.27, "least_direct_gap_at": "X", "band_gap_with_spin_orbit_eV": 4.18}, "ground_state": {"method": "r²SCAN", "program": "dft", "energy_above_hull_meV_per_atom": 0, "band_gap_eV": 2.32, "magnetic_order": "none"}, "notes_on_the_results": {"notes": ["The gap with spin–orbit coupling is HSE06's, less the 0.05 eV that the coupling takes from the gap in r²SCAN on this structure."]}, "run_times": {"this_property": ["HSE06 single point (10 atoms, 4×4×4 k-mesh): 10 s on 16 vCPUs (Intel Xeon).", "r²SCAN+SOC single point with band energies (10 atoms, 4×4×4 k-mesh, with a search for the band edges over many further k-points): 4 s on 16 vCPUs (AMD EPYC).", "Together these used 3.7 vCPU-minutes.", "Of these, the runs added for a study of the band edges with spin–orbit coupling (methods run: r²SCAN+SOC) used 64 vCPU-seconds.", "A calculation may also rest on runs that weren't added for it."]}}